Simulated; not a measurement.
{"formula": "PbCeAg2Br8", "space_group": "P-1", "property": "Bader charges", "method": {"name": "r²SCAN+rVV10, with Bader's analysis of the density", "program": "our DFT code", "known_error": "In our tests on over 100 crystals, our DFT code's and VASP's mean charges of an element differed by 0.01 e in the median, and by about 0.3 e at most, in perchlorates, where our DFT code's match a calculation with all the electrons."}, "notes": ["Sites are numbered by element in the order of the structure's list, and are given only where an element's atoms differ by 0.05 e or more.", "A Bader charge is not an oxidation state: in a salt it's usually smaller, and in an alloy it also counts how the atoms share the space.", "Our own script averages the atoms' charges, and gives any maximum of the density on a bond between two like atoms of a non-metal or metalloid to those atoms.", "The values leave out spin–orbit coupling.", "The remaining notes are on the crystal's structure and ground state.", "r²SCAN leaves the 4f electron of trivalent Ce at the Fermi level, which can make an insulator a metal. A partly filled 4f shell has several states in r²SCAN, and a calculation can end in one that is up to 0.1 eV per atom above the lowest.", "r²SCAN+rVV10 puts Cu's and Ag's filled d levels too high, so such a compound's gap is typically 1 to 2 eV too narrow, and can close."], "caution": "The crystal's structure or ground state is in some doubt; see the notes after the results.", "values": {"mean_charges_e": {"Ag": 0.51, "Pb": 1.21, "Ce": 2.03, "Br": -0.53}, "charges_of_unlike_sites_e": {"Br1": -0.57, "Br2": -0.55, "Br3": -0.49, "Br4": -0.53}, "mean_basin_volumes_Å3": {"Ag": 23.0, "Pb": 25.4, "Ce": 18.9, "Br": 36.0}}, "structure": {"cell": {"a": 6.784, "b": 6.829, "c": 8.808, "alpha": 108.51, "beta": 90.1, "gamma": 101.15}, "sites": [["Ag", "2i", 0.5022, 0.7064, 0.1911], ["Pb", "1a", 0, 0, 0], ["Ce", "1b", 0, 0, 0.5], ["Br", "2i", 0.0849, 0.7243, 0.1995], ["Br", "2i", 0.1294, 0.7658, 0.6741], ["Br", "2i", 0.3813, 0.2411, 0.5158], ["Br", "2i", 0.4154, 0.2592, 0.0883]], "relaxed_in": "r²SCAN+rVV10", "starting_structure": "a calculated one from the Alexandria database"}, "ground_state": {"method": "r²SCAN+rVV10", "program": "our DFT code", "energy_above_hull_meV_per_atom": 43, "magnetic_order": "none"}, "notes_on_the_results": {"notes": ["The remaining notes are on the crystal's structure and ground state.", "Its Ce comes out tetravalent, with no moment, which is doubtful in a compound without N, O, F or Cl: in our tests Ce was trivalent in all 30 such compounds that had a gap and a measured structure, though most of their formulas ask for that. So the real crystal, if it exists, may have moments on Ce, and then a narrower gap or none, whatever the method's usual error."]}, "run_times": {"this_property": ["Our DFT code, r²SCAN+rVV10 single point with Bader charges (12 atoms, 120 k-points): 49 s on 16 vCPUs (Intel Xeon)."]}}